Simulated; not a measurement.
{"formula": "PbVO3Cl", "space_group": "Pnma", "property": "the gap in a hybrid whose exact exchange follows the crystal's screening at every distance", "method": {"name": "a range-separated dielectric-dependent hybrid, starting from the crystal as relaxed in r²SCAN+rVV10", "program": "dft", "run_in": "DD-RSH-CAM with spin–orbit coupling", "in_general": "DD-RSH-CAM (Chen et al., 2018, Phys. Rev. Materials 2, 073803) has full exact exchange at short range, and at long range a share 1/ε∞, by r²SCAN. Elements beyond Ni bring spin–orbit coupling, except beside some lanthanides. Zero-point motion is omitted. On 37 semiconductors without O or Cu, at measured cells, its mean error was 0.16 eV, and plain HSE06's 0.22. Many oxides' gaps are 0.5 to 1 eV too wide. The DFT code gives the permittivity, the screening and the levels. Our own scripts fit the range, and find the band edges, taking levels between the k-mesh's points from a like hybrid of shorter range.", "caveats": ["Where a band edge is made of d levels whose shell isn't full, DD-RSH-CAM's gap can be far too wide: by 1 to 3 eV in the monoxides from MnO to NiO (Liu et al., 2020, J. Phys.: Condens. Matter 32, 015502). In our tests it is 0.7 eV too wide in TiO₂, whose shell is empty, and in LiCoO₂, whose cobalt has no moment, it is 6.5 eV where HSE06 gives 4.2."]}, "notes": ["Where a band edge is made of d levels whose shell isn't full, DD-RSH-CAM's gap can be far too wide: by 1 to 3 eV in the monoxides from MnO to NiO (Liu et al., 2020, J. Phys.: Condens. Matter 32, 015502). In our tests it is 0.7 eV too wide in TiO₂, whose shell is empty, and in LiCoO₂, whose cobalt has no moment, it is 6.5 eV where HSE06 gives 4.2."], "structure": {"cell": {"a": 10.026, "b": 5.247, "c": 7.093}, "sites": [["Pb", "4c", 0.1743, 0.25, 0.1051], ["V", "4c", 0.0287, 0.25, 0.5684], ["O", "4c", 0.1404, 0.25, 0.7313], ["O", "8d", 0.0894, 0.0061, 0.3875], ["Cl", "4c", 0.3951, 0.25, 0.4461]], "relaxed_in": "r²SCAN+rVV10", "starting_structure": "a measured one from the Crystallography Open Database"}, "values": {"band_gap_by_DD-RSH-CAM_in_eV": 3.94, "excess_of_the_least_direct_gap_over_the_band_gap_by_DD-RSH-CAM_in_eV": 0.17, "electronic_permittivity_by_r²SCAN": 5.21, "inverse_range_of_the_screening_in_Å⁻¹": 1.33}, "notes_on_the_results": {"notes": ["The DFT code calculated the crystal as relaxed in r²SCAN+rVV10, with no atom moved, and made its orbitals self-consistent in the dielectric-dependent hybrid DD-RSH-CAM. Here its share of exact exchange falls from 100% at short range to 19.2% at long range, and the rest is PBE's. The share is half way down when two electrons are 0.36 Å apart.", "The share at long range is the inverse of the electronic permittivity, which by perturbation theory in r²SCAN is 5.21, the mean of the principal values 4.75, 4.89 and 6.01.", "The inverse range, μ = 1.33 Å⁻¹, is fitted to the screening, as calculated at 1544 wavevectors in the random-phase approximation on r²SCAN's bands.", "Band gap in DD-RSH-CAM, with spin–orbit coupling: 3.94 eV, indirect, from Γ to the zone-boundary point k = (0.5, 0, 0.5). The least direct gap is 4.11 eV, at Γ. Without the coupling the band gap is 3.97 eV. The change that the coupling makes was found on a coarser k-mesh. Here k is in the reciprocal axes of the conventional cell."]}, "run_times": {"this_calculation": ["r²SCAN DFPT permittivity and Born charges with their ground state (24 atoms, 54 k-points, further k-points of its own for the field's response): 14 s on 16 vCPUs (AMD EPYC).", "RPA@r²SCAN dielectric matrix at one q-point with its ground state (24 atoms, 2 k-points, 1,557 empty bands, 150 eV screening cutoff): 33 s on 16 vCPUs (AMD EPYC).", "DD-RSH-CAM single point, 2 runs (24 atoms): 46 s (18 k-points) and 3.5 min (32 k-points) on 16 vCPUs (AMD EPYC).", "DD-RSH-CAM's screened stand-in single point with band energies, 2 runs (24 atoms): 1.8 min (18 k-points, bands at 7 k-points) and 2.3 min (32 k-points, bands at 1 k-point) on 16 vCPUs (AMD EPYC).", "r²SCAN+SOC single point with band energies (24 atoms, 16 k-points, with a search for the band edges over many further k-points): 32 s on 16 vCPUs (AMD EPYC).", "DD-RSH-CAM+SOC single point (24 atoms, 18 k-points): 14 min on 16 vCPUs (AMD EPYC).", "DD-RSH-CAM's screened stand-in+SOC single point with band energies (24 atoms, 18 k-points, bands at 3 k-points): 8.6 min on 32 vCPUs (AMD EPYC).", "Together these used 11 vCPU-hours."]}}